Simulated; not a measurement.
{"formula": "W2Mn3Co", "space_group": "R-3m", "property": "a calculation that gave no result", "of": {"calculation": "magnetocrystalline anisotropy", "settings": {"functional": "r2SCAN", "self-consistent": false}}, "method": {"name": "magnetocrystalline anisotropy, for the crystal as relaxed in r²SCAN", "program": "dft"}, "notes": ["The remaining notes are on the crystal's structure and ground state.", "r²SCAN puts the magnetic metals Cr, Fe and Co too low in energy beside many of their compounds, so one that has been made can seem unstable, most of all where that element is among its competing phases.", "r²SCAN can give a metal moments that are too large, or that the real one lacks, and can choose the wrong order."], "caution": "The crystal's structure or ground state is in some doubt; see the notes after the results.", "structure": {"cell": {"a": 4.754, "c": 11.72}, "sites": [["W", "6c", 0, 0, 0.3745], ["Mn", "9d", 0.5, 0, 0.5], ["Co", "3a", 0, 0, 0]], "relaxed_in": "r²SCAN", "starting_structure": "a calculated one from the Alexandria database"}, "ground_state": {"method": "r²SCAN", "program": "dft", "energy_above_hull_meV_per_atom": 211, "magnetic_order": "ferrimagnetic"}, "notes_on_the_results": {"notes": ["The anisotropy is not settled, since the spins' response to spin–orbit coupling comes out unstable. An unstable response may be the method's fault, or the calculated collinear order may be no minimum.", "The remaining notes are on the crystal's structure and ground state.", "A non-collinear magnetic order, of which none was calculated, is likely to be lower.", "In its magnetic order, a distortion strains the crystal by up to 0.9% and shifts atoms by up to 0.01 Å, which is averaged out in the structure that is given."]}, "run_times": {"this_calculation": ["r²SCAN single point with force-theorem magnetic anisotropy, stopped by an error, 3 runs (6 atoms, 8×8×8 k-mesh, spin-polarised): 51 to 74 s each on 16 vCPUs (AMD EPYC), summing to 3.0 min."]}}